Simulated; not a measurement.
{"formula": "C5H5NO4S", "space_group": "P2_12_12_1", "property": "relaxed structure and formation energy", "method": {"name": "r²SCAN+rVV10", "program": "dft", "known_error": "On molecular and organic crystals with hydrogen in our tests, none with a Hubbard U, it put 14 formation energies 0.1 eV per atom below their measured enthalpies, and made volumes 5% too small, on average. Its competing phases and elements may have used any of our builds. Put on one zero, their energies agreed within 0.13 meV per atom in nine of ten, but about one magnetic run in fifty ended in another state."}, "notes": ["The hull is built from a list of measured and predicted phases of these elements, in the same method. Most of those were relaxed by a learned potential and then loosely by DFT, which in a few left the potential's cell as it was.", "The formation energy leaves out zero-point energy, which matters with so much hydrogen, and in our tests those of compounds rich in N–H bonds lay 0.06 to 0.19 eV per atom below their measured enthalpies.", "The cohesive energy is relative to free atoms, and not to free molecules.", "An organic compound can lie far above the hull and still keep, since its bonds change only over high barriers.", "The groups are judged by their atoms' distances, and leave out bonds to metals.", "A label such as C1 counts that element's sites, in the structure's order.", "The formation energy is relative to graphite, H₂ molecules, O₂ molecules, N₂ molecules and orthorhombic S₈.", "Our list of phases has no other structure of this formula, so none was compared.", "In a crystal of molecules, the gap in r²SCAN+rVV10 was typically 35 to 45% narrower than by G₀W₀ in our tests."], "values": {"formation_energy_eV_per_atom": -0.539, "energy_above_hull_meV_per_atom": 194, "cohesive_energy_eV_per_atom": 4.88, "band_gap_eV": 4.19, "gap_is_direct": true, "least_direct_gap_eV": 4.19, "density_g_per_cm3": 1.93, "volume_Å3_per_atom": 9.42, "magnetic_order": "none", "covalent_groups_of_non_metals_per_formula_unit": {"C5H5NO4S": 1}, "dimensions_of_bonding": 0, "is_polar": false, "nearest_neighbours_Å": {"H–O": 1.01, "H–N": 1.03, "C–H": 1.08, "C–O": 1.31, "C–C": 1.37, "O–S": 1.45}, "neighbours": {"C1": "1 O at 1.31 Å and 2 C at 1.40 and 1.41 Å", "C2": "2 C at 1.37 and 1.41 Å (120° apart) and 1 S at 1.77 Å", "C3": "1 H at 1.08 Å and 2 C at 1.37 and 1.40 Å (C–C–C 119°)", "C4 and C5": "1 H at 1.08 Å, 1 N at 1.34 to 1.35 Å and 1 C at 1.37 Å (N–C–C 120 to 121°)", "H1": "1 N at 1.03 Å, facing 1 O at 1.75 Å (N–H···O 159°)", "H2, H3 and H5": "1 C at 1.08 Å", "H4": "1 O at 1.01 Å, facing 1 O at 1.54 Å (O–H···O 171°)", "O1, O3 and O4": "1 S at 1.45 to 1.48 Å", "O2": "1 H at 1.01 Å and 1 C at 1.31 Å", "N": "1 H at 1.03 Å and 2 C at 1.34 and 1.35 Å (C–N–C 122°)", "S": "3 O (1 at 1.45, 1 at 1.46 and 1 at 1.48 Å) and 1 C at 1.77 Å"}, "lowest_mixture_of_other_formulas": [{"formula": "NH4HCO3", "space_group": "Pccn", "share_of_atoms": 0.625, "formation_energy_eV_per_atom": -0.965, "structure_is_from": "the Materials Project"}, {"formula": "C", "share_of_atoms": 0.219}, {"formula": "CO2", "space_group": "Pa-3", "share_of_atoms": 0.094, "formation_energy_eV_per_atom": -1.384, "structure_is_from": "the Materials Project"}, {"formula": "S", "share_of_atoms": 0.062}], "energy_above_that_mixture_meV_per_atom": 194}, "measured": ["Measured at an unlisted temperature: a = 6.798 Å, b = 8.762 Å and c = 10.680 Å (Zhu et al., Acta Crystallographica E, 2011; COD 2228760). The relaxed volume is 5.2% smaller. In the measured cell, the relaxed fractional coordinates put every atom but H within 0.11 Å of its measured place, and every H within 0.27 Å. A measured place of H is often rough, above all where it was found with X-rays, which hardly see H and put it too near the atom that it is bonded to.", "Measured: volume 9.94 Å³/atom (293 K, diffraction)."], "structure": {"cell": {"a": 6.674, "b": 8.513, "c": 10.611}, "sites": [["C", "4a", 0.0003, 0.0918, 0.3869], ["C", "4a", 0.047, 0.6506, 0.2338], ["C", "4a", 0.1547, 0.5766, 0.0245], ["C", "4a", 0.1537, 0.3867, 0.5592], ["C", "4a", 0.2416, 0.6889, 0.2618], ["H", "4a", -0.0299, 0.2997, 0.7011], ["H", "4a", 0.0277, 0.3997, 0.4962], ["H", "4a", 0.1235, 0.5339, 0.9306], ["H", "4a", 0.2037, 0.014, 0.5008], ["H", "4a", 0.2127, 0.2636, 0.8522], ["O", "4a", 0.0471, 0.2405, 0.0419], ["O", "4a", 0.1873, 0.056, 0.4121], ["O", "4a", 0.2213, 0.7031, 0.7166], ["O", "4a", 0.2442, 0.0303, 0.1375], ["N", "4a", 0.1139, 0.332, 0.6755], ["S", "4a", 0.146, 0.1844, 0.1546]], "relaxed_in": "r²SCAN+rVV10", "before_relaxation": {"source": "a measured one from the Crystallography Open Database", "space_group": "P2_12_12_1", "cell": {"a": 6.798, "b": 8.762, "c": 10.68}, "sites": [["C", "4a", 0.0007, 0.0939, 0.3868], ["C", "4a", 0.0389, 0.6518, 0.2339], ["C", "4a", 0.1563, 0.5775, 0.0292], ["C", "4a", 0.1583, 0.3866, 0.5676], ["C", "4a", 0.2292, 0.6892, 0.2651], ["H", "4a", 0.0076, 0.306, 0.707], ["H", "4a", 0.044, 0.394, 0.5174], ["H", "4a", 0.138, 0.537, 0.9481], ["H", "4a", 0.206, 0.015, 0.4827], ["H", "4a", 0.233, 0.263, 0.8425], ["O", "4a", 0.0593, 0.2406, 0.0458], ["O", "4a", 0.1838, 0.0595, 0.4152], ["O", "4a", 0.2161, 0.7083, 0.7197], ["O", "4a", 0.2488, 0.0353, 0.1399], ["N", "4a", 0.1248, 0.3318, 0.6828], ["S", "4a", 0.1537, 0.1841, 0.1571]]}}, "notes_on_the_results": {"notes": ["DFT reaches this structure both by itself and after a learned potential has taken the relaxation's first steps. No distortion of lower symmetry was looked for, except any that an order of spins or orbitals brings, so the crystal may be unstable against one.", "Its volume ends 5% smaller than in the measured structure from which it began. The calculation leaves out thermal and zero-point expansion.", "The strongest bonds, judged by their lengths, form separate C₅H₅O₄NS groups, and the shortest contact between those is H–O at 1.54 Å. Between atoms other than H it is O–O at 2.54 Å.", "No moments survive from a start with parallel spins.", "The band gap is direct, at Γ. The valence bands are as high at a point near k = (0, 0.17, 0), to within 0.01 eV. Here k is in the reciprocal axes of the conventional cell."]}, "run_times": {"relaxation_and_ground_state": ["The learned potential PET-MAD, first guess at the structure, which DFT may not use (64 atoms): 40 s on 4 vCPUs (AMD EPYC).", "r²SCAN+rVV10 single point, 2 runs (64 atoms, 16 k-points, spin-polarised): 23 to 24 s each on 16 vCPUs (Intel Xeon).", "r²SCAN+rVV10 relaxation, 4 runs (64 atoms): from 16 s (12 k-points, 5 steps) to 74 s (16 k-points, 12 steps) on 16 vCPUs (Intel Xeon), summing to 2.6 min.", "r²SCAN+rVV10 single point with band energies, 2 runs (64 atoms, 24 k-points): 24 s (bands at 19 k-points) and 48 s (bands at 54 k-points) on 16 vCPUs (Intel Xeon).", "Together these used 76 vCPU-minutes."]}}